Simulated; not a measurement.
{"material": "amorphous SiO₂/largely crystalline HfO₂ with an oxide layer of 75% Sr and 25% Ho", "family": "dipole layers between amorphous silica and largely crystalline hafnia", "design": {"dopant": "Sr", "codopant": "Ho", "share": 25}, "added_cations_1e14_per_cm2": {"Ho": 1.81, "Sr": 5.44}, "method": "Learned potentials made this structure. NEP89 quenched the two films, and PET-MAD relaxed them, and then, with every mass set to 25 u, melted the middle of the stack at 5000 K, held it at 3200 K for 4.5 ps, cooled it to 1400 K in 9 ps and then to 100 K, and relaxed it. r²SCAN in our DFT code at 500 eV (PAW, Γ point, dipole correction) then relaxed it for up to 12 steps, towards 0.12 eV/Å. Atoms tagged 0 stayed where the potentials put them, and those tagged 2 moved as one body. The undoped stacks' and crystalline oxides' values were calculated beforehand in our DFT code, with the same PAW files. A threshold shift is the vacuum step of a blank, which is the same stack with a layer of HfO₂, less this stack's. The learned potential is poor for open 4f shells, so it melted Y in place of Ho, and only the DFT relaxation tells the two apart. There Ho is trivalent, with its 4f electrons held in the core, so their levels are left out of the gap.", "check_against_measurements": "This method missed its check: for six elements, differences between mean shifts were 0.32 V off, where 0.25 was allowed and predicting no change gives 0.44. That supports a large change's direction, and not its size. The other quantities are unchecked. No measured shift was compared for Ho. Measured with Sr alone, in other stacks: the most negative of five caps of unknown dose (Kirsch et al., Applied Physics Letters, 2008), whose shifts were 0.25 to 0.6 V in size (Sivasubramani et al., VLSI Symposium 2007).", "limits": "There is no silicon channel, gate metal or fixed charge, and the layer was put at the interface by hand. The potentials have no explicit long-range electrostatics. PET-MAD's energies favour large dipoles more than r²SCAN's do, so it probably exaggerates differences between layers. The slab's free faces can set its gap. The melt's height is fixed by an assumed volume for each oxide, which the added thickness mostly repeats.", "note": "This is one small glass. Its step scatters from glass to glass by 0.6 to 1.2 V, depending on the layer, so only the mean of many is a prediction. A state's shares are as our DFT code divides it among the atoms, and another division would give other shares.", "caution": "Some of these results are doubtful; see the notes after them.", "zero_of_the_shifts": "The blank only adds HfO₂ to HfO₂, which should shift nothing, yet its vacuum step lies 0.26 ± 0.05 V from that of the stack with no layer, for an unknown cause. So the zero of these shifts is unsure by about that much, and those from the blank were mostly more negative than the measured ones.", "threshold_shift_of_all_cells_V": {"mean": -0.954, "standard_error": 0.081, "cells": 128, "mean_from_the_stack_with_no_layer": -0.689}, "r2SCAN": {"vacuum_step_hafnia_less_silica_eV": -0.128, "slab_gap_eV": 4.343, "highest_filled_state_shares": {"O": 0.95, "Si": 0.0, "Hf": 0.05, "Sr": 0.0, "Ho": 0.0}, "lowest_empty_state_shares": {"O": 0.66, "Si": 0.19, "Hf": 0.08, "Sr": 0.07, "Ho": 0.01}, "threshold_shift_V": -1.017, "largest_force_left_eV_per_angstrom": 0.106, "dopants": {"Ho": {"effective_coordination_number": 5.83, "oxygen_bond_angstrom": 2.287, "share_of_its_oxygens_on_Si": 0.42, "share_of_its_oxygens_on_Hf": 0.67}, "Sr": {"effective_coordination_number": 5.45, "oxygen_bond_angstrom": 2.54, "share_of_its_oxygens_on_Si": 0.68, "share_of_its_oxygens_on_Hf": 0.5}}, "Si_O_Si_bridges": 41, "oxygens_on_one_Si": 14, "O_O_bonds": 0}, "structure_from_the_learned_potentials": {"cell_angstrom": [10.5, 10.5, 29.0], "elements": "O O O O O O O O O Si O O Si Si O Si Si Si O O O O O O O Si O O O O O Si O O O O O O O O O O Si Si Si O Si O O O Si O O O Si Si O O Si Si Si O Si O Si Si O O Si O Si Si O Hf O O Hf Hf Hf O O Hf Hf O O O O Hf O O O O Hf Hf Hf Hf Hf O O O O Hf Hf O O O Hf O Hf O O O Hf Hf O O Hf O O Hf O Hf O O O Hf Hf O O O O O O Hf O O O O O O O O O O O O O O O Sr Sr O Ho Sr Sr Sr O O O Sr Ho", "tags": "01101110110101000101001000100111001000011100110111111101000100000100111121112212122111121122111111222112222212221121222222121221111122122212111111111111111111111", "positions_angstrom": [[2.528, 2.356, 7.944], [1.004, 9.5, 10.058], [1.038, 0.689, 12.655], [9.384, 2.866, 5.671], [3.434, 9.021, 10.438], [1.578, 3.26, 12.488], [10.42, 1.657, 14.982], [5.701, 1.542, 8.329], [5.002, 1.815, 10.847], [2.042, 8.242, 10.029], [9.777, 0.232, 5.94], [1.808, 7.126, 11.15], [1.121, 2.605, 8.718], [1.036, 0.686, 14.31], [4.651, 5.591, 5.401], [5.046, 5.304, 8.555], [5.757, 1.38, 6.716], [9.871, 9.281, 9.929], [10.267, 6.33, 7.756], [3.337, 3.477, 16.41], [6.161, 8.542, 8.058], [0.676, 4.146, 8.561], [2.364, 7.144, 14.162], [8.3, 8.687, 6.389], [2.06, 7.514, 8.542], [2.782, 2.344, 6.325], [4.886, 10.262, 12.461], [6.246, 7.569, 5.615], [6.214, 5.723, 7.523], [9.848, 7.65, 9.911], [9.101, 9.726, 11.233], [8.835, 6.635, 10.635], [2.756, 3.814, 5.637], [6.211, 10.37, 6.242], [7.408, 2.642, 10.314], [10.495, 1.789, 7.876], [9.468, 9.701, 8.395], [2.093, 6.323, 6.232], [4.251, 1.66, 6.103], [5.953, 8.715, 10.732], [1.309, 2.16, 10.241], [7.413, 6.836, 9.848], [6.706, 8.83, 6.561], [8.045, 3.649, 6.257], [4.566, 8.953, 11.564], [4.896, 2.23, 13.487], [3.29, 5.213, 6.22], [6.753, 5.305, 16.243], [0.829, 9.693, 14.856], [4.862, 6.633, 9.47], [5.447, 1.307, 12.345], [5.346, 3.994, 9.44], [7.103, 1.15, 12.393], [7.904, 3.561, 12.98], [1.117, 7.121, 7.27], [8.046, 2.46, 11.856], [1.428, 1.684, 5.676], [7.371, 4.934, 5.429], [9.78, 4.975, 8.522], [0.731, 2.078, 11.803], [6.162, 5.963, 5.918], [6.855, 2.518, 6.28], [9.676, 9.382, 6.824], [8.59, 4.231, 7.697], [10.389, 1.69, 6.244], [6.134, 7.714, 9.463], [3.717, 4.89, 7.75], [0.492, 8.458, 6.579], [3.781, 6.605, 13.572], [9.366, 5.179, 10.069], [5.919, 2.468, 9.682], [6.026, 6.679, 15.616], [3.362, 9.255, 23.599], [1.418, 6.357, 15.774], [1.554, 5.528, 17.828], [1.362, 4.417, 15.172], [1.613, 2.854, 23.169], [1.614, 8.103, 23.166], [10.395, 4.322, 18.573], [6.865, 6.814, 23.535], [1.339, 0.68, 17.519], [3.362, 5.439, 22.068], [5.113, 8.102, 23.167], [3.449, 8.176, 19.219], [10.024, 3.361, 16.877], [5.473, 0.205, 17.726], [6.747, 5.605, 19.92], [10.367, 0.19, 22.068], [6.789, 8.164, 19.276], [3.338, 0.645, 19.789], [10.361, 4.005, 23.592], [5.112, 9.57, 21.779], [1.41, 1.358, 19.437], [3.456, 4.374, 18.186], [5.11, 7.098, 19.5], [1.313, 2.625, 16.33], [6.761, 4.582, 18.171], [8.543, 8.034, 17.421], [10.364, 6.816, 23.535], [3.364, 1.565, 23.541], [1.614, 4.319, 21.777], [7.047, 9.386, 17.16], [5.198, 1.321, 19.339], [8.615, 9.574, 21.775], [1.615, 1.592, 21.587], [8.616, 6.844, 21.581], [8.613, 2.852, 23.162], [10.364, 9.257, 23.593], [8.648, 1.358, 19.377], [6.86, 4.003, 23.588], [5.11, 1.591, 21.581], [6.864, 1.564, 23.532], [8.667, 7.169, 19.291], [1.68, 7.111, 19.266], [5.113, 6.842, 21.584], [5.642, 7.951, 16.611], [5.111, 2.853, 23.162], [8.612, 4.322, 21.774], [8.619, 1.594, 21.579], [10.363, 5.438, 22.067], [1.616, 6.841, 21.584], [6.863, 0.187, 22.066], [10.347, 0.24, 19.968], [3.363, 4.006, 23.595], [10.453, 8.16, 19.145], [6.862, 5.439, 22.067], [3.363, 0.188, 22.072], [10.477, 5.778, 19.99], [3.645, 5.233, 12.759], [7.497, 10.062, 15.4], [3.255, 5.608, 19.931], [8.693, 0.234, 17.724], [1.616, 9.567, 21.775], [8.614, 8.105, 23.163], [6.902, 0.51, 20.003], [3.363, 6.814, 23.539], [10.364, 1.564, 23.539], [5.111, 4.32, 21.772], [4.999, 3.233, 18.822], [6.864, 9.255, 23.592], [1.811, 3.112, 18.486], [7.549, 2.739, 18.316], [2.37, 1.454, 14.883], [10.165, 2.722, 19.681], [4.949, 5.74, 17.984], [10.26, 7.051, 15.226], [4.447, 7.782, 12.67], [4.576, 6.196, 14.952], [8.866, 6.824, 12.213], [0.452, 8.238, 12.885], [8.619, 5.447, 14.248], [8.668, 5.402, 18.233], [3.264, 3.467, 14.079], [3.417, 9.595, 17.034], [2.404, 4.869, 10.793], [8.171, 1.873, 15.733], [6.967, 7.169, 14.429], [9.628, 2.146, 11.631], [1.702, 7.924, 17.174], [7.47, 9.102, 13.051], [10.36, 9.19, 16.957]]}, "structure_after_r2SCAN": {"cell_angstrom": [10.5, 10.5, 29.0], "elements": "O O O O O O O O O Si O O Si Si O Si Si Si O O O O O O O Si O O O O O Si O O O O O O O O O O Si Si Si O Si O O O Si O O O Si Si O O Si Si Si O Si O Si Si O O Si O Si Si O Hf O O Hf Hf Hf O O Hf Hf O O O O Hf O O O O Hf Hf Hf Hf Hf O O O O Hf Hf O O O Hf O Hf O O O Hf Hf O O Hf O O Hf O Hf O O O Hf Hf O O O O O O Hf O O O O O O O O O O O O O O O Sr Sr O Ho Sr Sr Sr O O O Sr Ho", "tags": "01101110110101000101001000100111001000011100110111111101000100000100111121112212122111121122111111222112222212221121222222121221111122122212111111111111111111111", "positions_angstrom": [[2.528, 2.356, 7.944], [0.991, 9.587, 9.975], [0.918, 0.721, 12.573], [9.384, 2.866, 5.671], [3.451, 9.138, 10.271], [1.477, 3.303, 12.428], [10.155, 1.822, 14.738], [5.701, 1.542, 8.329], [4.938, 1.862, 10.82], [2.044, 8.35, 9.977], [9.777, 0.232, 5.94], [1.791, 7.318, 11.161], [1.121, 2.605, 8.718], [0.827, 0.833, 14.219], [4.651, 5.591, 5.401], [5.046, 5.304, 8.555], [5.757, 1.38, 6.716], [9.866, 9.328, 9.915], [10.267, 6.33, 7.756], [3.032, 3.693, 16.204], [6.161, 8.542, 8.058], [0.676, 4.146, 8.561], [2.18, 7.383, 14.004], [8.3, 8.687, 6.389], [2.06, 7.514, 8.542], [2.782, 2.344, 6.325], [4.794, 10.327, 12.404], [6.246, 7.569, 5.615], [6.214, 5.723, 7.523], [9.854, 7.695, 9.933], [9.098, 9.801, 11.205], [8.819, 6.67, 10.62], [2.756, 3.814, 5.637], [6.211, 10.37, 6.242], [7.366, 2.677, 10.299], [10.495, 1.789, 7.876], [9.468, 9.701, 8.395], [2.093, 6.323, 6.232], [4.251, 1.66, 6.103], [5.935, 8.756, 10.7], [1.261, 2.144, 10.224], [7.42, 6.854, 9.806], [6.706, 8.83, 6.561], [8.045, 3.649, 6.257], [4.514, 9.036, 11.467], [4.784, 2.303, 13.467], [3.29, 5.213, 6.22], [6.428, 5.458, 16.015], [0.656, 9.861, 14.809], [4.864, 6.641, 9.461], [5.35, 1.375, 12.329], [5.355, 4.0, 9.414], [7.007, 1.214, 12.366], [7.794, 3.573, 13.009], [1.117, 7.121, 7.27], [7.967, 2.513, 11.844], [1.428, 1.684, 5.676], [7.371, 4.934, 5.429], [9.78, 4.975, 8.522], [0.639, 2.12, 11.754], [6.162, 5.963, 5.918], [6.855, 2.518, 6.28], [9.676, 9.382, 6.824], [8.59, 4.231, 7.697], [10.389, 1.69, 6.244], [6.122, 7.722, 9.459], [3.717, 4.89, 7.75], [0.492, 8.458, 6.579], [3.535, 6.725, 13.388], [9.405, 5.218, 10.073], [5.885, 2.481, 9.669], [5.73, 6.831, 15.376], [2.921, 9.567, 23.296], [1.141, 6.616, 15.572], [1.172, 5.787, 17.568], [1.149, 4.68, 14.9], [1.172, 3.167, 22.866], [1.173, 8.416, 22.864], [9.977, 4.614, 18.254], [6.424, 7.126, 23.233], [0.899, 0.935, 17.267], [2.921, 5.752, 21.766], [4.672, 8.415, 22.865], [3.061, 8.46, 18.951], [9.654, 3.753, 16.47], [5.034, 0.428, 17.419], [6.334, 5.901, 19.635], [9.926, 0.502, 21.765], [6.386, 8.448, 18.972], [2.894, 0.935, 19.51], [9.92, 4.317, 23.29], [4.671, 9.882, 21.476], [0.973, 1.644, 19.147], [3.08, 4.627, 17.965], [4.705, 7.381, 19.196], [0.96, 2.942, 16.057], [6.356, 4.806, 17.924], [8.174, 8.293, 17.144], [9.923, 7.128, 23.232], [2.924, 1.877, 23.238], [1.173, 4.631, 21.474], [6.656, 9.632, 16.894], [4.75, 1.544, 19.034], [8.175, 9.886, 21.472], [1.174, 1.904, 21.284], [8.176, 7.157, 21.278], [8.172, 3.165, 22.859], [9.923, 9.569, 23.29], [8.211, 1.624, 19.076], [6.42, 4.315, 23.286], [4.669, 1.903, 21.278], [6.424, 1.876, 23.229], [8.255, 7.429, 19.012], [1.298, 7.396, 18.997], [4.672, 7.154, 21.281], [5.331, 8.136, 16.308], [4.671, 3.166, 22.86], [8.172, 4.634, 21.471], [8.178, 1.906, 21.276], [9.922, 5.751, 21.764], [1.175, 7.153, 21.281], [6.423, 0.499, 21.764], [9.909, 0.527, 19.665], [2.922, 4.318, 23.292], [10.051, 8.438, 18.887], [6.421, 5.751, 21.764], [2.922, 0.5, 21.77], [10.054, 6.053, 19.681], [3.379, 5.342, 12.598], [7.119, 10.28, 15.128], [2.84, 5.898, 19.642], [8.282, 0.478, 17.44], [1.175, 9.88, 21.472], [8.174, 8.418, 22.861], [6.463, 0.787, 19.698], [2.922, 7.126, 23.236], [9.923, 1.876, 23.236], [4.67, 4.632, 21.47], [4.612, 3.479, 18.594], [6.423, 9.567, 23.289], [1.386, 3.387, 18.177], [7.16, 2.981, 17.964], [2.136, 1.644, 14.779], [9.725, 2.998, 19.323], [4.55, 5.983, 17.696], [9.996, 7.281, 14.979], [4.31, 7.856, 12.526], [4.312, 6.26, 14.748], [8.813, 6.861, 12.185], [0.292, 8.434, 12.779], [8.424, 5.555, 14.249], [8.244, 5.665, 17.964], [3.139, 3.613, 13.975], [2.977, 9.916, 16.562], [2.023, 5.028, 10.75], [7.797, 2.109, 15.364], [6.713, 7.26, 14.202], [9.545, 2.241, 11.582], [1.347, 8.183, 16.963], [7.365, 9.164, 12.967], [9.998, 9.476, 16.839]]}, "notes_on_the_results": {"known_limit": "Where our DFT code holds a lanthanide's 4f shell in the core, it uses pslibrary's PAW files with an added f projector. That projector was set by agreement with VASP, so a repeat in VASP isn't wholly independent. "}, "run_times": ["melt and quench of 2 cells with the learned potential PET-MAD, 64 runs (161 atoms): 2,515 to 6,656 s each on 4 vCPUs (AMD EPYC, Intel Xeon).", "r²SCAN relaxation in our DFT code, 128 runs (161 atoms): 128 to 1,848 s each on 16 vCPUs (AMD EPYC, Intel Xeon).", "HSE06 single point in our DFT code, 4 runs (161 atoms): 502 to 836 s each on 16 vCPUs (AMD EPYC, Intel Xeon)."]}